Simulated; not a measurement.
{"formula": "Ru2Ga", "space_group": "I4/mmm", "property": "Mössbauer parameters", "of": {"nucleus": "99Ru"}, "method": {"name": "r²SCAN", "program": "dft", "known_error": "In our tests its isomer shifts missed 11 measured ones by 0.06 mm/s on average, of a range of 1.9."}, "notes": ["The parameters are for atoms at rest. Velocities are for the γ ray of 89.4 keV. The coupling is eQVzz, for the excited level's tabulated quadrupole moment Q of +231 mb (Stone, IAEA, INDC(NDS)-0833, 2021).", "The isomer shift is against Ru metal, from the density at the nucleus by a straight line that is fitted to the measured shifts of 11 sites. Four of those are complex ions, which we calculated in salts of our own choice. We haven't compared this nucleus's calculated couplings with measured ones."], "values": {"sites": {"Ru": {"isomer_shift_mm_per_s": -0.17, "quadrupole_coupling_mm_per_s": -0.09, "Vzz_1e21_V_per_m2": -1.19, "asymmetry": 0, "Vzz_axis": "along c"}}}, "structure": {"cell": {"a": 2.755, "c": 10.896}, "sites": [["Ru", "4e", 0, 0, 0.3274], ["Ga", "2a", 0, 0, 0]], "relaxed_in": "r²SCAN", "starting_structure": "a calculated one from the Alexandria database"}, "ground_state": {"method": "r²SCAN", "program": "dft", "energy_above_hull_meV_per_atom": 65, "magnetic_order": "none"}, "notes_on_the_results": {"notes": ["By Löwdin's projections, Ru's d orbitals hold 7.25 electrons, and dxy + dx²−y² − (dxz + dyz)/2 − dz² is −0.15, with z along the axis of Vzz. These counts move charge from anions to cations, so they compare only between sites with like neighbours, and to about 0.03 electron. A positive imbalance makes Vzz more positive, but uneven p orbitals, which aren't counted, often outweigh it."]}, "run_times": {"this_property": ["r²SCAN single point with electric field gradients (3 atoms, 24,696 k-points): 11 s on 16 vCPUs (Intel Xeon).", "r²SCAN single point with electric field gradients (3 atoms, 10,800 k-points): 39 s on 4 vCPUs (Intel Xeon).", "r²SCAN single point (3 atoms, 5,400 k-points): 20 s on 4 vCPUs (Intel Xeon).", "Together these used 6.9 vCPU-minutes."]}}